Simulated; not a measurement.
{"property": "XPS core-level shifts at a defect", "host": "bixbyite Sc₂O₃", "formula": "Sc2O3", "space_group": "Ia-3", "defect": "Zr on a site of Sc next to a vacancy of O", "symbol": "Zr_Sc–v_O(-1)", "charge": -1, "series": ["Core-level shifts of Zr in bixbyite Sc₂O₃", "Core-level shifts of the host's atoms around a guest on a site of Sc next to a vacancy of O in bixbyite Sc₂O₃"], "method": "Every value is calculated by DFT, and not measured, in the plane-wave PAW program VASP 6.6.1. The cell has 160 sites, on a lattice from r²SCAN in our DFT code, with one mean-value k-point, a cutoff of 410 eV and the PAW files O, Sc_sv and Zr_sv. The start is the lowest state of this charge in an earlier search of many sites, shapes and spins, in r²SCAN and HSE06. Its relaxation is in the meta-GGA r²SCAN, as a closed shell. That state's bonds, charges and core levels are used to choose at most three atoms, within 5.5 Å of the defect. On that structure, r²SCAN, the screened hybrid HSE06 and the GGA PBEsol give each one's binding energy as the difference of two total energies (ΔSCF), without and with a whole core hole. Its electron leaves the cell, the valence electrons relax, and the atoms and the other core electrons are held. The hole has no spin, and there is no spin–orbit coupling. Such an energy holds a constant of the PAW file, so only its shift is given, from a reference in the same supercell. Our own code aligns each cell with the perfect one by its far atoms' core levels, and takes out the potential of a charged defect's images, as Kumagai and Oba's point charges (Phys. Rev. B 89, 195205) in the crystal's calculated static permittivity. Bader charges are from critic2, with the smooth valence density summed in the whole density's basins, so they can differ from all-electron ones. The warm-ups start from neutral atoms' density, which in a charged cell draws a harmless warning from VASP's mixer (BRMIX).", "definitions": "A positive shift is to a higher binding energy. It's that between two peaks of one sample, with one Fermi level, in the limit of few defects. A defect that moves the Fermi level also moves all the peaks together, which isn't counted. A charged defect's own potential is counted, with no screening by free carriers or by a nearby defect of the other sign. The initial-state part is from the Kohn–Sham core level in the ground state, and the screening part is the rest, which is negative where the electrons screen the hole better than at the reference. The final state is the one that an SCF with a closed shell reached, and there are no satellites, widths or intensities. Few atoms lie beside a dilute defect, so a shift doesn't show that its peak could be seen. A small v is a vacancy.", "lab_check": "This method missed its lab check, whose mark was a mean miss of 25%. On 36 shifts of a host's atom with one or two known bonds changed, r²SCAN's mean miss was 0.63 eV, or 56% of the measured shifts' mean size (59% in HSE06 and 52% in PBEsol). Of the 34 that were measured at 0.3 eV or more, it gave 33 the right sign and 1 almost no shift, but it gave the smaller shift of Si–H in silicon the wrong sign. All are lines of O, C, Si, Ge or As, so no metal's line was checked, and none was measured at a lone defect in a bulk crystal. They are of the same bond at a surface, at an interface or in a film, where its strain, screening and charge differ. Our shift was too large in 13 of the 14 where our defect was charged (mostly O–H), and too small in 15 of the 22 where it was neutral. On 6 shifts between two forms of a guest, mostly in heavily doped or implanted samples, r²SCAN's mean miss was 2.55 eV (89%), with every sign right. Most of that miss is from two shifts in SiO₂ between forms of opposite charge, which it made about 2.5 times too large.", "known_error": "In our tests in r²SCAN, a cell about twice as large moved 35 shifts at 16 charged defects by a mean 0.02 eV (1.5% of their mean size) and at most 0.08, and 12 shifts at 6 neutral ones by a mean 0.04 eV (6%) and at most 0.15, at a deep defect in silicon. A cutoff of 600 eV with harder PAW files for the light elements moved 20 shifts by a mean 0.01 eV (0.7%). Like atoms' core levels in the perfect cells differ by up to 0.04 eV, and mostly by under 0.01, so a shift of under 0.1 eV means little. Searching 61 defects again, with three times the random moves, found a lower state at 7 of their 183 stable charges (4%).", "notes": ["Any electrons in the empty site are counted in its neighbours' Bader charges, and can be shared out unevenly among like atoms, so only their sum is reliable."], "lines": [{"line": "Zr 3d", "atom": "Zr1", "which": "the defect's own Zr", "neighbours_in_r²SCAN": "5 O at 2.08 to 2.29 Å", "Bader_charge_in_r²SCAN_e": 1.22, "against": "the line of Zr_Sc(+1) in the same crystal", "shift_eV": {"r²SCAN": -2.53, "HSE06": -2.94, "PBEsol": -2.15}, "agreement_between_methods": "The three methods agree on the sign. They span 0.79 eV, or 31% of their mean size.", "parts_in_r²SCAN_eV": {"initial_state": -1.42, "screening": -1.11}, "alignment_and_images_included_in_r²SCAN_eV": -0.42, "reference_sites_in_r²SCAN": [{"neighbours": "6 O at 2.07 to 2.15 Å", "Bader_charge_e": 2.61}]}, {"line": "O 1s", "atom": "O8", "which": "the O whose bonds the defect changes most, or one of several such, which is on or near a site of its own, 2.3 Å from the nearest part of the defect", "neighbours_in_r²SCAN": "3 Sc at 2.07 to 2.16 Å and 1 Zr at 2.28 Å", "Bader_charge_in_r²SCAN_e": -1.39, "against": "the line of O in the perfect crystal", "shift_eV": {"r²SCAN": -0.33, "HSE06": -0.4, "PBEsol": -0.27}, "agreement_between_methods": "The three methods agree on the sign. They span 0.13 eV, or 39% of their mean size.", "parts_in_r²SCAN_eV": {"initial_state": -0.16, "screening": -0.17}, "alignment_and_images_included_in_r²SCAN_eV": -0.15, "reference_sites_in_r²SCAN": [{"neighbours": "4 Sc at 2.08 to 2.16 Å", "Bader_charge_e": -1.38}]}, {"line": "Sc 2p", "atom": "Sc2", "which": "the Sc whose bonds the defect changes most, or one of several such, which is on or near a site of its own, 2.1 Å from the nearest part of the defect", "neighbours_in_r²SCAN": "5 O at 2.05 to 2.27 Å", "Bader_charge_in_r²SCAN_e": 1.78, "against": "the line of Sc on the same kind of site in the perfect crystal", "note": "With the hole the lowest empty level lies only 0.17 eV in PBEsol above the highest filled one, at this k-point, and the far atoms feel only part of the charge that they do of a hole in the perfect crystal (68% in PBEsol). So some charge may have fallen towards that hole, or another final state may lie close by, and this shift is less sure.", "shift_eV": {"r²SCAN": -2.28, "HSE06": -2.61, "PBEsol": -2.04}, "shift_from_the_mean_line_of_all_its_sites_eV": {"r²SCAN": -2.31, "HSE06": -2.64, "PBEsol": -2.06}, "agreement_between_methods": "The three methods agree on the sign. They span 0.57 eV, or 25% of their mean size.", "parts_in_r²SCAN_eV": {"initial_state": -0.91, "screening": -1.37}, "alignment_and_images_included_in_r²SCAN_eV": -0.15, "reference_sites_in_r²SCAN": [{"share": 0.25, "neighbours": "6 O at 2.12 Å", "Bader_charge_e": 2.08, "shift_from_the_mean_eV": 0.07}, {"is_this_atom's": true, "share": 0.75, "neighbours": "6 O at 2.08 to 2.16 Å", "Bader_charge_e": 2.07, "shift_from_the_mean_eV": -0.02}]}], "structure_in_r²SCAN": {"shape": "One Zr lies on a 6-fold site of Sc, with 5 O at 2.08 to 2.29 Å. A 4-fold site of O is empty, 1.96 Å from the Zr. The site of Sc that holds Zr is of kind 2 of 2, which has 6 O at 2.08 to 2.16 Å in the perfect crystal.", "largest_force_eV_per_Å": 0.03, "triplet_above_the_closed_shell_at_this_structure_and_k_point_eV": 0.45, "nearest_and_most_shifted_atoms": {"columns": "atom, x, y and z (Å from the defect's middle), Bader charge (e), and initial-state shift (eV; O 1s, Sc 2p and Zr 3d) from its own site in the perfect crystal, or for one of the defect's own atoms from its reference", "rows": ["Zr1 -0.703 0.401 -0.554 +1.22 -1.42", "Sc2 1.906 -1.876 -0.251 +1.78 -0.91", "O3 0.699 1.557 -1.557 -1.41 +0.10", "Sc4 1.973 0.576 1.945 +1.85 -0.57", "O5 -1.952 -0.861 0.630 -1.40 +0.10", "O6 -1.640 -0.745 -2.093 -1.38 -0.05", "Sc7 -0.450 -1.582 1.960 +1.89 -0.59", "O8 -1.522 1.825 1.027 -1.39 -0.16", "O9 -1.972 1.925 -1.689 -1.39 -0.11", "O10 3.299 -0.741 0.996 -1.40 -0.20", "O11 0.609 -3.075 1.015 -1.40 -0.21", "O12 1.062 -0.842 3.212 -1.40 -0.13", "O13 3.009 -0.886 -1.689 -1.39 -0.23", "Sc14 -2.943 -1.936 -0.886 +2.06 -0.14", "O15 2.951 1.957 0.670 -1.39 -0.19", "O16 0.590 1.857 2.926 -1.39 -0.21", "Sc17 -0.369 -2.215 -2.831 +1.96 -0.61", "Sc18 1.930 0.455 -2.889 +2.01 -0.42", "O19 1.140 -3.128 -1.675 -1.38 -0.33", "O20 3.299 -3.476 0.568 -1.38 -0.34", "O21 -2.004 -2.982 -4.257 -1.38 -0.34"]}, "references": {"Zr_Sc(+1)": "One Zr lies on a 6-fold site of Sc, with 6 O at 2.07 to 2.15 Å. The site of Sc that holds Zr is of kind 2 of 2, which has 6 O at 2.08 to 2.16 Å in the perfect crystal."}, "primitive_cell_Å": ["4.9169 4.9169 4.9169", "4.9169 -4.9169 -4.9169", "-4.9169 4.9169 -4.9169"], "supercell_matrix": [[1, 2, 1], [-2, -1, -1], [-1, 0, 1]], "nearest_image_Å": 13.9}, "run_times": ["r²SCAN relaxation in VASP, with core levels and a triplet's single point, 2 runs (159 to 160 atoms): 628 to 1,727 s each on 16 vCPUs (AMD EPYC).", "r²SCAN relaxation of the perfect cell in VASP, with core levels (160 atoms): 527 s on 16 vCPUs (AMD EPYC).", "r²SCAN single point in VASP, and its Bader charges in critic2, 3 runs (159 to 160 atoms): 238 to 498 s each on 16 vCPUs (AMD EPYC).", "r²SCAN single points without a core hole and with each, in VASP, from a semilocal warm-up, 4 runs (159 to 160 atoms): 513 to 3,137 s each on 16 vCPUs (AMD EPYC, Intel Xeon).", "HSE06 single point without a core hole, in VASP, from a semilocal warm-up, 3 runs (159 to 160 atoms): 1,832 to 2,988 s each on 16 vCPUs (AMD EPYC, Intel Xeon).", "HSE06 single point with a core hole, in VASP, from a semilocal warm-up, 7 runs (159 to 160 atoms): 1,684 to 3,066 s each on 16 vCPUs (AMD EPYC).", "PBEsol single points without a core hole and with each, in VASP, from a semilocal warm-up, 4 runs (159 to 160 atoms): 426 to 2,407 s each on 16 vCPUs (AMD EPYC, Intel Xeon).", "PBEsol single point without a core hole, in VASP, from a semilocal warm-up (160 atoms): 157 s on 16 vCPUs (AMD EPYC)."]}